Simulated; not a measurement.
{"formula": "Sr3RhBi3", "space_group": "C2/m", "property": "relaxed structure and formation energy", "method": {"name": "r²SCAN+rVV10", "program": "our DFT code"}, "notes": ["A learned potential took the relaxation's first steps, and DFT finished it. No distortion of lower symmetry was looked for, except any that an order of spins or orbitals brings, so the crystal may be unstable against one.", "The values with spin–orbit coupling rest on a further run, with no atom moved. All the others leave it out. In our tests on six compounds, our DFT code and VASP differed by 0.01 eV per atom on average in the coupling's effect on the formation energy.", "The hull is built from a list of measured and predicted phases of these elements, in the same method. Most of those were relaxed by a learned potential and then loosely by DFT, which in a few left the potential's cell as it was.", "In our tests the cohesive energies of 22 transition metals missed by 0.4 eV per atom on average, and a compound carries its elements' errors in proportion.", "Without spin–orbit coupling, which lowers free atoms of Tl, Pb, Bi and Po, the cohesive energy is too high.", "The states at the Fermi level are averaged over about 0.1 eV.", "A label such as Sr1 counts that element's sites, in the structure's order.", "The formation energy is relative to fcc Sr (ferromagnetic in r²SCAN+rVV10, unlike the real metal; the moments lower that metal by about 8 meV per Sr atom), fcc Rh and rhombohedral Bi.", "Our list of phases has no other structure of this formula, so none was compared."], "structure": {"cell": {"a": 12.194, "b": 4.631, "c": 16.628, "beta": 107.7}, "sites": [["Sr", "4i", 0.0286, 0, 0.242], ["Sr", "4i", 0.1772, 0, 0.0811], ["Sr", "4i", 0.3823, 0, 0.3913], ["Rh", "4i", 0.3238, 0, 0.604], ["Bi", "4i", 0.1283, 0, 0.4595], ["Bi", "4i", 0.2506, 0, 0.7462], ["Bi", "4i", 0.446, 0, 0.0712]], "relaxed_in": "r²SCAN+rVV10", "before_relaxation": {"source": "a calculated one from the Alexandria database", "space_group": "C2/m", "cell": {"a": 12.307, "b": 4.691, "c": 16.877, "beta": 108.1}, "sites": [["Sr", "4i", 0.0267, 0, 0.2438], ["Sr", "4i", 0.1772, 0, 0.0806], ["Sr", "4i", 0.3796, 0, 0.3903], ["Rh", "4i", 0.3288, 0, 0.606], ["Bi", "4i", 0.1292, 0, 0.4616], ["Bi", "4i", 0.2549, 0, 0.7473], ["Bi", "4i", 0.4481, 0, 0.0724]]}}, "values": {"formation_energy_eV_per_atom": -0.799, "energy_above_hull_meV_per_atom": 84, "cohesive_energy_eV_per_atom": 3.56, "band_gap_eV": 0.0, "states_at_fermi_level_per_eV_per_atom": 0.5, "unenhanced_sommerfeld_coefficient_mJ_per_K2_per_mol_of_atoms": 1.18, "density_g_per_cm3": 7.37, "volume_Å3_per_atom": 31.94, "magnetic_order": "none", "formation_energy_with_spin_orbit_eV_per_atom": -0.785, "band_gap_with_spin_orbit_eV": 0.0, "states_at_fermi_level_with_spin_orbit_per_eV_per_atom": 0.54, "dimensions_of_bonding": 3, "is_polar": false, "nearest_neighbours_Å": {"Rh–Bi": 2.68, "Bi–Bi": 3.04, "Sr–Bi": 3.31}, "neighbours": {"Sr1": "6 Bi at 3.45 to 3.56 Å, 2 Rh at 3.52 Å and 4 Sr (1 at 3.66, 2 at 4.17 and 1 at 4.27 Å)", "Sr2": "7 Bi at 3.33 to 3.61 Å and 1 Sr at 3.66 Å", "Sr3": "7 Bi at 3.31 to 3.68 Å, 4 Rh (2 at 3.43, 1 at 3.56 and 1 at 3.81 Å) and 4 Sr (1 at 3.87, 2 at 4.17 and 1 at 4.27 Å)", "Rh": "4 Bi (2 at 2.68, 1 at 2.77 and 1 at 2.82 Å) and 5 Sr (2 at 3.43, 2 at 3.52 and 1 at 3.56 Å)", "Bi1": "3 Rh (2 at 2.68 and 1 at 2.82 Å), 6 Sr at 3.42 to 3.68 Å and 3 Bi (2 at 3.68 and 1 at 3.76 Å)", "Bi2": "1 Rh at 2.77 Å and 7 Sr at 3.31 to 3.58 Å", "Bi3": "1 Bi at 3.04 Å and 7 Sr at 3.33 to 3.61 Å"}, "lowest_mixture_of_other_formulas": [{"formula": "Sr4Bi3", "space_group": "Pbam", "share_of_atoms": 0.75, "formation_energy_eV_per_atom": -1.121, "structure_is_by_analogy": true}, {"formula": "RhBi", "space_group": "P6_3/mmc", "share_of_atoms": 0.214, "formation_energy_eV_per_atom": -0.202, "structure_is_from": "the Materials Project"}, {"formula": "Rh", "share_of_atoms": 0.036}], "energy_above_that_mixture_meV_per_atom": 84}, "notes_on_the_results": {"notes": ["The Sr₄Bi₃ in the mixture lies 22 meV per atom below a measured form, which is in space group I-43d (COD 4344124).", "No lower state came from starting with parallel or opposed spins."], "on_the_method": {"known_error": "On compounds with a large volume per atom in our tests, it missed measured formation enthalpies by 0.06 eV per atom and volumes by 1.7% on average. Its competing phases and elements may have used any of our builds. Put on one zero, their energies agreed within 0.13 meV per atom in nine of ten, but about one magnetic run in fifty ended in another state."}}, "run_times": {"relaxation_and_ground_state": ["The learned potential PET-MAD, first guess at the structure, which DFT may not use (14 atoms): 10 s on 4 vCPUs (AMD EPYC).", "Our DFT code, r²SCAN+rVV10 single point (14 atoms, 25 k-points, spin-polarised): 49 s on 4 vCPUs (Intel Xeon).", "Our DFT code, r²SCAN+rVV10 single point, 11 runs: from 5 s (14 atoms, 96 k-points, light settings) to 38 s (28 atoms, 45 k-points, spin-polarised, light settings) on 16 vCPUs, summing to 2.8 min.", "Our DFT code, r²SCAN+rVV10 relaxation (14 atoms, 108 k-points, 8 steps): 23 s on 16 vCPUs (AMD EPYC).", "Our DFT code, r²SCAN+rVV10 single point with band energies (14 atoms, 120 k-points, bands at 168 k-points): 29 s on 16 vCPUs (AMD EPYC).", "Our DFT code, r²SCAN+rVV10 single point with density of states (14 atoms, 54 k-points, 432-point k-mesh for the density of states): 47 s on 16 vCPUs (Intel Xeon).", "Our DFT code, r²SCAN+rVV10+SOC single point with density of states (14 atoms, 54 k-points, 432-point k-mesh for the density of states): 49 s on 16 vCPUs (AMD EPYC).", "Together these used 89 vCPU-minutes."]}}